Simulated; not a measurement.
{"formula": "CsKTl2Br4", "space_group": "P2/m", "property": "relaxed structure and formation energy", "method": {"name": "r²SCAN+rVV10", "program": "our DFT code"}, "notes": ["A learned potential took the relaxation's first steps, and DFT finished it. No distortion of lower symmetry was looked for, except any that an order of spins or orbitals brings, so the crystal may be unstable against one.", "The values with spin–orbit coupling rest on a further run, with no atom moved. All the others leave it out. In our tests on six compounds, our DFT code and VASP differed by 0.01 eV per atom on average in the coupling's effect on the formation energy.", "The hull is built from a list of measured and predicted phases of these elements, in the same method. Most of those were relaxed by a learned potential and then loosely by DFT, which in a few left the potential's cell as it was.", "Without spin–orbit coupling, which lowers free atoms of Tl, Pb, Bi and Po, the cohesive energy is too high.", "A label such as Tl1 counts that element's sites, in the structure's order.", "The formation energy is relative to bcc Cs, bcc K, hcp Tl and solid Br₂.", "Our list of phases has no other structure of this formula, so none was compared.", "Without spin–orbit coupling, the gap in r²SCAN+rVV10 of a halide of Tl or Pb is typically about 10% too narrow.", "With spin–orbit coupling a gap in r²SCAN+rVV10 is usually too narrow, so it needn't be nearer the real one than the gap without."], "structure": {"cell": {"a": 8.257, "b": 4.767, "c": 8.319, "beta": 109.34}, "sites": [["Cs", "1a", 0, 0, 0], ["K", "1f", 0, 0.5, 0.5], ["Tl", "1e", 0.5, 0.5, 0], ["Tl", "1g", 0.5, 0, 0.5], ["Br", "2m", 0.2541, 0, 0.7395], ["Br", "2n", 0.2636, 0.5, 0.2673]], "relaxed_in": "r²SCAN+rVV10", "before_relaxation": {"source": "a calculated one from the Alexandria database", "space_group": "P2/m", "cell": {"a": 8.431, "b": 4.892, "c": 8.473, "beta": 109.59}, "sites": [["Cs", "1a", 0, 0, 0], ["K", "1f", 0, 0.5, 0.5], ["Tl", "1e", 0.5, 0.5, 0], ["Tl", "1g", 0.5, 0, 0.5], ["Br", "2m", 0.2547, 0, 0.7414], ["Br", "2n", 0.2629, 0.5, 0.2661]]}}, "values": {"formation_energy_eV_per_atom": -1.441, "energy_above_hull_meV_per_atom": 46, "cohesive_energy_eV_per_atom": 2.98, "band_gap_eV": 3.26, "gap_is_direct": false, "least_direct_gap_eV": 3.36, "density_g_per_cm3": 4.84, "volume_Å3_per_atom": 38.62, "magnetic_order": "none", "formation_energy_with_spin_orbit_eV_per_atom": -1.396, "band_gap_with_spin_orbit_eV": 3.04, "least_direct_gap_with_spin_orbit_eV": 3.13, "dimensions_of_bonding": 3, "is_polar": false, "nearest_neighbours_Å": {"Tl–Br": 3.28, "K–Br": 3.36, "Cs–Br": 3.48}, "neighbours": {"Cs": "6 Br (2 at 3.48 and 4 at 3.49 Å) [CsBr₆ octahedron, angles 86 to 94°]", "K": "6 Br at 3.36 Å [KBr₆ octahedron, angles 87 to 93°]", "Tl1": "6 Br (4 at 3.40 and 2 at 3.41 Å) [TlBr₆ octahedron, angles 86 to 94°]", "Tl2": "6 Br at 3.28 Å [TlBr₆ octahedron, angles 87 to 93°]", "Br1": "3 Tl (1 at 3.28 and 2 at 3.40 Å), 2 K at 3.36 Å and 1 Cs at 3.48 Å", "Br2": "3 Tl (2 at 3.28 and 1 at 3.41 Å), 1 K at 3.36 Å and 2 Cs at 3.49 Å"}, "lowest_mixture_of_other_formulas": [{"formula": "TlBr", "space_group": "Pm-3m", "share_of_atoms": 0.5, "formation_energy_eV_per_atom": -0.954, "structure_is_from": "the Materials Project"}, {"formula": "CsBr", "space_group": "Pm-3m", "share_of_atoms": 0.25, "formation_energy_eV_per_atom": -2.06, "structure_is_from": "the Materials Project"}, {"formula": "KBr", "space_group": "Fm-3m", "share_of_atoms": 0.25, "formation_energy_eV_per_atom": -1.979, "structure_is_from": "the Materials Project"}], "energy_above_that_mixture_meV_per_atom": 46}, "notes_on_the_results": {"notes": ["Through its 6 Br, each Tl shares edges with 6 Tl. That count leaves out Cs and K.", "No moments survive from a start with parallel spins.", "The band gap is indirect, from the zone-boundary point k = (0, 0.5, 0.5) to the zone-boundary point k = (0.5, 0, 0). The least direct gap lies at the zone-boundary point k = (0.5, 0, 0). Here k is in the reciprocal axes of the conventional cell."], "on_the_method": {"known_error": "On compounds with a large volume per atom in our tests, it missed measured formation enthalpies by 0.06 eV per atom and volumes by 1.7% on average. Its competing phases and elements may have used any of our builds. Put on one zero, their energies agreed within 0.13 meV per atom in nine of ten, but about one magnetic run in fifty ended in another state."}}, "run_times": {"relaxation_and_ground_state": ["The learned potential PET-MAD, first guess at the structure, which DFT may not use (8 atoms): 16 s on 4 vCPUs (Intel Xeon).", "Our DFT code, r²SCAN+rVV10 single point, 2 runs (8 atoms): 5 s (16 k-points) and 11 s (32 k-points, spin-polarised) on 4 vCPUs (Intel Xeon).", "Our DFT code, r²SCAN+rVV10 relaxation (8 atoms, 32 k-points, 6 steps): 17 s on 4 vCPUs (Intel Xeon).", "Our DFT code, r²SCAN+rVV10 relaxation (8 atoms, 120 k-points, 2 steps): 12 s on 16 vCPUs (Intel Xeon).", "Our DFT code, r²SCAN+rVV10 single point with band energies (8 atoms, 32 k-points, bands at 90 k-points): 9 s on 16 vCPUs (Intel Xeon).", "Our DFT code, r²SCAN+rVV10 single point with band energies (8 atoms, 32 k-points, bands at 35 k-points): 12 s on 4 vCPUs (Intel Xeon).", "Our DFT code, r²SCAN+rVV10+SOC single point with band energies, 2 runs (8 atoms, 16 k-points): 4 s (bands at 12 k-points) and 11 s (with a search for the band edges over many further k-points) on 16 vCPUs.", "Together these used 14 vCPU-minutes."]}}